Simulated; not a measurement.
{"formula": "Cs2KCeF6", "space_group": "Fm-3m", "property": "effective masses", "method": {"name": "r²SCAN+U without spin–orbit coupling or phonons, as the bare bands' conductivity masses, averaged over each edge's carriers at 300 K", "program": "The DFT code and BoltzTraP2 26.3.1"}, "notes": ["The distance to the next band is the least at one k-point, among the states within 0.1 eV of the edge.", "A density-of-states mass is that of one band with both spins which would hold as many carriers.", "The moments are held in their order, which a real crystal may have lost at 300 K. Another order, even of nearly the same energy, can halve or double a heavy mass.", "Values are capped at 50 mₑ. A heavier mass is only rough, and the interpolation's noise can make it far too light.", "These masses can depend strongly on the U, and with the same U two codes differed by a quarter in one of our tests. Real carriers in such a crystal may hop as small polarons, which are left out.", "The remaining notes are on the crystal's structure and ground state.", "In our tests on UO₂, CeO₂ and CeF₃, the gap in r²SCAN+U was about 1 to 3 eV too narrow (against the measured gaps in Chen and Kaltsoyannis, J. Phys. Chem. C 126, 11426, 2022; Lukens et al., Chemical Science, 2023; and Itoh et al., Journal of Luminescence, 2009).", "r²SCAN+U can choose the wrong magnetic order, or give one to a crystal that really has none."], "caution": "Some of these results are doubtful; see the notes after them.", "structure": {"cell": {"a": 9.658}, "sites": [["Cs", "8c", 0.25, 0.25, 0.25], ["K", "4a", 0, 0, 0], ["Ce", "4b", 0.5, 0.5, 0.5], ["F", "24e", 0.2633, 0, 0]], "relaxed_in": "r²SCAN+U (U = 1 eV on Ce)", "starting_structure": "a calculated one from the Materials Project"}, "values": {"electron_mass_mₑ": 5.0, "electron_density_of_states_mass_mₑ": 1.8, "effective_density_of_conduction_states_at_300_K_per_cm3": 6e+19, "conduction_bottom_at": "Γ", "distance_to_the_next_conduction_band_of_its_spin_eV": 0.05, "distance_to_the_conduction_bottom_of_the_other_spin_eV": 0.02, "hole_mass_mₑ": "over 50", "hole_density_of_states_mass_mₑ": 30, "effective_density_of_valence_states_at_300_K_per_cm3": 4.2e+21, "valence_top_at": "W", "distance_to_the_next_valence_band_of_its_spin_eV": "over 3", "distance_to_the_valence_top_of_the_other_spin_eV": "over 3"}, "ground_state": {"method": "r²SCAN+U", "program": "dft", "energy_above_hull_meV_per_atom": 12, "magnetic_order": "ferromagnetic", "kind_of_order_is_decided_in_this_method": false}, "notes_on_the_results": {"notes": ["The valence band comes within 0.02 eV of its top at Γ too.", "Holes, whose edge lies at W: 18000 mₑ in all directions. Their band comes within 0.02 eV of that edge at Γ, where the gap counts as direct. Their density-of-states mass, that of one band with both spins which would hold as many carriers as all their valleys do, is 30.5 mₑ. At the edge's own wavevector, the next band of its spin lies 4.83 eV lower. Among the states within 0.1 eV of the edge, that vertical distance falls to about 4.82 eV. The other spin's edge lies about 4.76 eV lower.", "The conduction band may be cerium's 4f, which r²SCAN misplaces.", "The remaining notes are on the crystal's structure and ground state.", "Another structure of this formula, one from Alexandria in space group P-1, lies 10 meV per atom below the crystal.", "The magnetic order is undecided, since the lowest states are too close to rank with confidence."], "on_the_method": {"known_error": "We have no test on magnets or on bands as narrow as its electrons' and holes', whose masses depend strongly on the functional and the U, and whose real carriers often hop as small polarons."}}, "run_times": {"this_property": ["r²SCAN+U single point with band energies, 3 runs (10 atoms, 6×6×6 k-mesh, spin-polarised): from 34 s (bands at 6 k-points) to 43 s (bands at 16 k-points) on 4 vCPUs (Intel Xeon), summing to 1.9 min.", "r²SCAN+U single point with band energies, 3 runs (10 atoms, 6×6×6 k-mesh, spin-polarised): from 15 s (bands at 50 k-points) to 62 s (bands at 320 k-points) on 16 vCPUs (Intel Xeon), summing to 2.0 min.", "BoltzTraP2, band interpolation and Boltzmann transport (10 atoms, 6 bands, 56 irreducible k-points): 10 s on 4 vCPUs (AMD EPYC).", "Together these used 40 vCPU-minutes."]}}